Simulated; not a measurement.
{"formula": "LaPdCu4", "space_group": "F-43m", "property": "relaxed structure and formation energy", "method": {"name": "r²SCAN", "program": "dft", "known_error": "On alloys and other crystals with few anions or none in our tests, it missed measured formation enthalpies by 0.05 eV per atom and volumes by 1.5% on average. Its competing phases and elements may have used any of our builds. Put on one zero, their energies agreed within 0.13 meV per atom in nine of ten, but about one magnetic run in fifty ended in another state."}, "notes": ["A learned potential took the relaxation's first steps, and DFT finished it. No distortion of lower symmetry was looked for, except any that an order of spins or orbitals brings, so the crystal may be unstable against one.", "The hull is built from a list of measured and predicted phases of these elements, in the same method. Most of those were relaxed by a learned potential and then loosely by DFT, which in a few left the potential's cell as it was.", "In our tests the cohesive energies of 22 transition metals missed by 0.4 eV per atom on average, and a compound carries its elements' errors in proportion.", "The states at the Fermi level are averaged over about 0.1 eV.", "The formation energy is relative to double hcp La, fcc Pd (ferromagnetic in r²SCAN, unlike the real metal; the moments lower that metal by about 10 meV per Pd atom) and fcc Cu."], "structure": {"cell": {"a": 7.173}, "sites": [["La", "4a", 0, 0, 0], ["Pd", "4c", 0.25, 0.25, 0.25], ["Cu", "16e", 0.6232, 0.6232, 0.6232]], "relaxed_in": "r²SCAN", "before_relaxation": {"source": "a calculated one from the Alexandria database", "space_group": "F-43m", "cell": {"a": 7.234}, "sites": [["La", "4a", 0, 0, 0], ["Pd", "4c", 0.25, 0.25, 0.25], ["Cu", "16e", 0.6234, 0.6234, 0.6234]]}}, "values": {"formation_energy_eV_per_atom": -0.262, "energy_above_hull_meV_per_atom": 57, "cohesive_energy_eV_per_atom": 4.2, "band_gap_eV": 0.0, "states_at_fermi_level_per_eV_per_atom": 0.64, "unenhanced_sommerfeld_coefficient_mJ_per_K2_per_mol_of_atoms": 1.5, "density_g_per_cm3": 8.99, "volume_Å3_per_atom": 15.37, "magnetic_order": "none", "dimensions_of_bonding": 3, "is_polar": false, "nearest_neighbours_Å": {"Cu–Cu": 2.5, "Pd–Cu": 2.97, "La–Cu": 2.98}, "neighbours": {"La": "12 Cu at 2.98 Å and 4 Pd at 3.11 Å", "Pd": "12 Cu at 2.97 Å and 4 La at 3.11 Å", "Cu": "6 Cu (3 at 2.50 and 3 at 2.57 Å), 3 Pd at 2.97 Å and 3 La at 2.98 Å [icosahedron]"}, "lowest_mixture_of_other_formulas": [{"formula": "La3Pd4Cu11", "space_group": "P2/m", "share_of_atoms": 0.75, "formation_energy_eV_per_atom": -0.368, "structure_is_from": "our own calculations"}, {"formula": "LaCu5", "space_group": "P6/mmm", "share_of_atoms": 0.25, "formation_energy_eV_per_atom": -0.137, "structure_is_from": "the Materials Project"}], "energy_above_that_mixture_meV_per_atom": 48}, "notes_on_the_results": {"notes": ["The crystal lies 57 meV per atom above another structure of this formula, one from our own calculations in space group Cmmm. That structure has a formation energy of −0.319 eV per atom and 15.9 Å³ per atom, and is listed with 6 atoms in its primitive cell. On its own mesh of k-points, that structure's gap is zero in r²SCAN.", "The relaxed crystal is itself among the listed phases, one built by analogy with a form of GdPdCu₄.", "No lower state came from starting with parallel spins."]}, "run_times": {"relaxation_and_ground_state": ["The learned potential PET-MAD, first guess at the structure, which DFT may not use (6 atoms): 12 s on 4 vCPUs (AMD EPYC).", "r²SCAN single point, 5 runs (6 atoms): from 7 s (7×7×7 k-mesh, light settings) to 14 s (1,024 k-points) on 4 vCPUs (Intel Xeon), summing to 51 s.", "r²SCAN relaxation (6 atoms, 432 k-points, 5 steps): 14 s on 4 vCPUs (Intel Xeon).", "r²SCAN single point with band energies (6 atoms, 8×8×8 k-mesh, bands at 96 k-points): 16 s on 4 vCPUs (Intel Xeon).", "Together these used 6.2 vCPU-minutes."]}}